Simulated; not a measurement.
{"formula": "AuGa4S7", "space_group": "Pmn2_1", "property": "magnetic ground state among collinear orders", "method": {"name": "r²SCAN+rVV10", "program": "dft", "known_error": "On insulators without a U in our tests, it told rightly whether a magnet has a net moment or is an antiferromagnet in 124 of 135, missed measured ordered moments by 0.4 μB on average, and gave an order to 9 of 22 that really have none. Its competing phases and elements may have used any of our builds. Put on one zero, their energies agreed within 0.13 meV per atom in nine of ten, but about one magnetic run in fifty ended in another state."}, "notes": ["The moments are spins alone, and a site's is that within a sphere whose radius is about 0.4 of its atom's shortest bond.", "A label such as S2 counts that element's sites, in the structure's order.", "The values with spin–orbit coupling rest on a further run, with no atom moved and the spins started along c. All the others leave it out."], "caution": "Some of these results are doubtful; see the notes after them.", "values": {"magnetic_order": "antiferromagnetic", "kind_of_order_is_decided_in_this_method": true, "net_moment_μB_per_formula_unit": 0.0, "site_moments_μB": {"Au": [0.16, -0.16], "S2": [0.06, -0.06], "S3": [0.11, -0.11]}, "with_spin_orbit": {"sizes_of_spin_moments_μB": {"Au": 0.16}}, "without_it_on_the_same_k_points": {"sizes_of_spin_moments_μB": {"Au": 0.16}}, "list_of_orders": [{"order": "the ground state's order (spins opposed in none of the Au–Au pairs at 6.12 Å, all at 6.58 Å and half at 8.04 Å)", "energy_meV_per_magnetic_atom": -12.6}, {"order": "spins opposed in none of the Au–Au pairs at 6.12 Å, none at 6.58 Å and half at 8.04 Å", "energy_meV_per_magnetic_atom": -9.6}, {"order": "spins opposed in none of the Au–Au pairs at 6.12 Å, all at 6.58 Å and all at 8.04 Å", "energy_meV_per_magnetic_atom": -5.2}, {"order": "spins opposed in all of the Au–Au pairs at 6.12 Å, all at 6.58 Å and half at 8.04 Å", "energy_meV_per_magnetic_atom": -2.8}, {"order": "parallel spins", "energy_meV_per_magnetic_atom": 0}]}, "structure": {"cell": {"a": 14.37, "b": 6.581, "c": 6.122}, "sites": [["Au", "2a", 0, 0.1443, 0], ["Ga", "4b", 0.1284, 0.6692, 0.1243], ["Ga", "4b", 0.2453, 0.8288, 0.6], ["S", "2a", 0, 0.7921, 0.9485], ["S", "4b", 0.119, 0.6658, 0.4853], ["S", "4b", 0.1334, 0.3538, 0.9606], ["S", "4b", 0.244, 0.1607, 0.4784]], "relaxed_in": "r²SCAN+rVV10", "starting_structure": "a calculated one from the Alexandria database"}, "ground_state": {"method": "r²SCAN+rVV10", "program": "dft", "energy_above_hull_meV_per_atom": 133}, "notes_on_the_results": {"notes": ["By their coarse meshes of k-points, the list's energies can be several meV off.", "Spins are parallel out to 6.12 Å, and opposed in all of the Au–Au pairs at 6.58 Å and in half at 8.04 Å. The spins form (110) layers 1.3 to 4.7 Å apart, two up and two down.", "This is the lowest state found from nine collinear starts. The list's distances and energies, per Au, are from rougher runs with fewer k-points, on the structure relaxed from parallel spins. With the full k-points, and relaxed only where that promised a gain, this state lies 12.4 meV per Au below parallel spins. Relaxing this order promised next to no gain, so its structure is the one to which the parallel start relaxed. The list leaves out further states, from −1.1 up.", "The ground state's band edges weren't searched for again with spin–orbit coupling, so its gap with that may be too wide.", "In r²SCAN+rVV10, a gap as narrow as this crystal's is often half the real one, or less."]}}